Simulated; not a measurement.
{"formula": "GaCrSbO6", "space_group": "P4_2nm", "property": "phonon spectrum", "method": {"name": "harmonic phonons by finite displacements in r²SCAN+U", "program": "The DFT code for the forces and phonopy 4.13 for the interpolation, with our own scripts for the force constants and sums", "known_error": "In our tests of r²SCAN on magnetic insulators, mostly with a U, the highest optical frequency at Γ, without any longitudinal shift, was typically 1% from the measured one and at worst 35% (17 crystals), and the entropy, which lacks the spins' part, up to 22% too low (4)."}, "notes": ["The force constants are from frozen waves at 6 distinct wavevectors, on a superlattice that is at least 9 Å across.", "The LO–TO splitting is from Born charges and ε∞ found by perturbation theory with PBEsol+U, on the crystal as relaxed in PBEsol+U, with a U of 2.8 eV on Cr, so the longitudinal modes and the highest frequency are less sure than the rest.", "On a superlattice under 10 Å across the displacements may be off by 5% or more, since it has few of the long waves on which they rest.", "The sums over the modes are given whether or not the crystal survives to each temperature, and leave out anharmonicity, thermal expansion and the spins' part.", "An instability between the calculated wavevectors could be missed, as could a weak one to a uniform strain.", "The Debye temperature is that of a Debye spectrum with the same mean frequency, and can lie far from the usual one, which rests on the sound waves.", "The dispersion's lines are in the reciprocal axes of the conventional cell, and run from Γ up to the wave that doubles the primitive cell. A point with * is interpolated, which is least sure for the lowest branches, and can make a real mode imaginary. At ζ = 0 the longitudinal modes have their shift for that direction. On a superlattice under 10 Å across, a low mode with * can be off by half or more, as one was in our test of HfVGe.", "The values leave out spin–orbit coupling.", "The remaining notes are on the crystal's structure and ground state.", "r²SCAN+U can choose the wrong magnetic order, or give one to a crystal that really has none."], "caution": "The crystal's structure or ground state is in some doubt; see the notes after the results.", "structure": {"cell": {"a": 4.528, "c": 9.055}, "sites": [["Ga", "2a", 0, 0, 0], ["Cr", "2a", 0, 0, 0.3319], ["Sb", "2a", 0, 0, 0.6651], ["O", "4c", 0.1921, 0.1921, 0.1686], ["O", "4c", 0.1942, 0.1942, 0.4945], ["O", "4c", 0.2029, 0.2029, 0.8325]], "relaxed_in": "r²SCAN+U (U = 1 eV on Cr)", "starting_structure": "a calculated one from the Alexandria database"}, "values": {"has_imaginary_modes": false, "highest_frequency_cm-1": 794, "optical_frequencies_at_gamma_cm-1": [112, 112, 147, 158, 158, 183, 225, 225, 240, 240, 244, 261, 272, 288, 288, 290, 316, 316, 325, 325, 327, 356, 356, 372, 376, 393, 393, 398, 433, 460, 466, 466, 506, 506, 546, 558, 558, 565, 597, 597, 604, 619, 638, 638, 638, 654, 682, 718, 739, 761, 793], "frequencies_at_zone_boundary_cm-1": {"Z": [50, 50, 79, 79, 153, 153, 176, 176, 183, 183, 216, 216, 239, 239, 239, 239, 303, 303, 308, 308, 327, 327, 331, 331, 343, 343, 371, 371, 421, 421, 422, 422, 452, 452, 499, 499, 555, 555, 561, 561, 598, 598, 609, 609, 637, 637, 648, 648, 691, 691, 728, 728, 784, 784], "M": [100, 100, 124, 124, 150, 150, 169, 169, 209, 209, 214, 214, 246, 246, 282, 282, 291, 291, 291, 291, 300, 300, 328, 328, 363, 363, 369, 369, 409, 409, 423, 423, 466, 466, 506, 506, 520, 520, 541, 541, 543, 543, 577, 577, 613, 613, 648, 648, 740, 740, 747, 747, 777, 777], "A": [108, 108, 112, 112, 159, 159, 181, 181, 192, 202, 237, 237, 238, 240, 264, 264, 285, 285, 290, 291, 300, 301, 328, 328, 355, 355, 382, 385, 391, 391, 433, 433, 493, 493, 497, 510, 517, 517, 525, 527, 538, 545, 582, 582, 615, 615, 647, 647, 733, 736, 748, 752, 773, 782], "X": [125, 125, 148, 148, 178, 178, 181, 181, 188, 188, 207, 207, 249, 249, 266, 266, 275, 275, 308, 308, 318, 318, 341, 341, 354, 354, 377, 377, 390, 390, 414, 414, 485, 485, 502, 502, 508, 508, 540, 540, 565, 565, 600, 600, 650, 650, 666, 666, 719, 719, 740, 740, 790, 790], "R": [146, 146, 156, 156, 168, 168, 181, 181, 187, 187, 223, 223, 233, 233, 265, 265, 280, 280, 303, 303, 307, 307, 326, 326, 342, 342, 375, 375, 412, 412, 444, 444, 472, 472, 499, 499, 517, 517, 534, 534, 558, 558, 613, 613, 648, 648, 659, 659, 710, 710, 764, 764, 776, 776]}, "dispersion_cm-1": {"(ζ, 0, 0)": {"ζ = 0": [0, 0, 0, 112, 112, 147, 158, 160, 183, 225, 226, 240, 244, 261, 272, 277, 288, 288, 290, 316, 317, 325, 327, 352, 356, 372, 376, 389, 393, 398, 413, 433, 460, 466, 499, 506, 510, 546, 558, 565, 571, 597, 599, 604, 619, 638, 638, 654, 682, 718, 739, 752, 761, 793], "ζ = 1/4*": [69, 101, 123, 125, 133, 157, 169, 170, 179, 209, 213, 232, 240, 257, 263, 279, 286, 291, 296, 315, 328, 330, 338, 342, 347, 354, 375, 380, 393, 393, 413, 425, 475, 482, 497, 505, 515, 526, 538, 556, 558, 580, 599, 605, 628, 643, 653, 681, 701, 706, 736, 756, 771, 794], "ζ = 1/2": [125, 125, 148, 148, 178, 178, 181, 181, 188, 188, 207, 207, 249, 249, 266, 266, 275, 275, 308, 308, 318, 318, 341, 341, 354, 354, 377, 377, 390, 390, 414, 414, 485, 485, 502, 502, 508, 508, 540, 540, 565, 565, 600, 600, 650, 650, 666, 666, 719, 719, 740, 740, 790, 790]}, "(ζ, ζ, 0)": {"ζ = 0": [0, 0, 0, 112, 112, 147, 158, 160, 183, 225, 226, 240, 244, 261, 272, 277, 288, 288, 290, 316, 317, 325, 327, 352, 356, 372, 376, 389, 393, 398, 413, 433, 460, 466, 499, 506, 510, 546, 558, 565, 571, 597, 599, 604, 619, 638, 638, 654, 682, 718, 739, 752, 761, 793], "ζ = 1/4*": [81, 98, 124, 143, 156, 167, 171, 184, 189, 208, 217, 222, 229, 250, 258, 273, 278, 291, 295, 315, 317, 325, 336, 343, 351, 356, 374, 377, 387, 407, 416, 424, 475, 475, 489, 501, 524, 527, 528, 544, 570, 582, 584, 602, 617, 637, 642, 675, 707, 724, 741, 759, 773, 793], "ζ = 1/2": [100, 100, 124, 124, 150, 150, 169, 169, 209, 209, 214, 214, 246, 246, 282, 282, 291, 291, 291, 291, 300, 300, 328, 328, 363, 363, 369, 369, 409, 409, 423, 423, 466, 466, 506, 506, 520, 520, 541, 541, 543, 543, 577, 577, 613, 613, 648, 648, 740, 740, 747, 747, 777, 777]}, "(0, 0, ζ)": {"ζ = 0": [0, 0, 0, 112, 112, 147, 158, 158, 183, 225, 225, 240, 240, 244, 261, 272, 288, 288, 291, 316, 316, 325, 325, 327, 356, 356, 376, 378, 393, 393, 398, 433, 466, 466, 506, 506, 546, 558, 558, 563, 597, 597, 602, 619, 638, 638, 638, 654, 682, 682, 718, 739, 767, 793], "ζ = 1/4*": [29, 29, 79, 97, 97, 157, 168, 168, 194, 217, 220, 220, 230, 240, 240, 274, 291, 291, 298, 316, 316, 325, 325, 348, 349, 349, 359, 379, 406, 406, 409, 430, 461, 461, 502, 502, 549, 560, 560, 561, 598, 598, 604, 615, 637, 637, 641, 653, 685, 688, 723, 733, 774, 791], "ζ = 1/2": [50, 50, 79, 79, 153, 153, 176, 176, 183, 183, 216, 216, 239, 239, 239, 239, 303, 303, 308, 308, 327, 327, 331, 331, 343, 343, 371, 371, 421, 421, 422, 422, 452, 452, 499, 499, 555, 555, 561, 561, 598, 598, 609, 609, 637, 637, 648, 648, 691, 691, 728, 728, 784, 784]}}, "density_of_states": {"bin_width_cm-1": 40, "percent_of_modes": [0, 1, 3, 5, 9, 6, 7, 9, 8, 6, 5, 4, 6, 7, 4, 5, 5, 2, 5, 4]}, "mean_frequency_cm-1": 408, "mean_frequency_by_element_cm-1": {"Ga": 225, "Cr": 338, "Sb": 232, "O": 480}, "debye_temperature_of_the_mean_frequency_K": 783, "widest_gap_cm-1": 0, "zero_point_energy_meV_per_atom": 75.9, "vibrational_free_energy_meV_per_atom": {"50 K": 76, "100 K": 75, "200 K": 69, "298 K": 56, "600 K": -17, "1000 K": -168}, "vibrational_entropy_J_per_K_mol_atoms": {"50 K": 0.5, "100 K": 2.8, "200 K": 9.3, "298 K": 15.6, "600 K": 30.0, "1000 K": 42.0}, "isochoric_heat_capacity_J_per_K_mol_atoms": {"50 K": 1.4, "100 K": 5.7, "200 K": 13.4, "298 K": 17.9, "600 K": 22.7, "1000 K": 24.1}, "isochoric_specific_heat_at_298_K_J_per_g_K": 0.475, "mean_on_site_force_constant_N_per_m": {"Ga": 252, "Cr": 411, "Sb": 531, "O": 247}, "rms_displacement_along_one_axis_at_298_K_Å": {"Ga": 0.06, "Cr": 0.053, "Sb": 0.051, "O": 0.069}, "rms_displacement_along_one_axis_at_0_K_Å": {"Ga": 0.036, "Cr": 0.035, "Sb": 0.028, "O": 0.052}, "rms_displacement_by_axis_at_298_K_Å": {"Ga": {"c": 0.053, "perpendicular to c": 0.064}, "Cr": {"c": 0.048, "perpendicular to c": 0.056}, "Sb": {"c": 0.047, "perpendicular to c": 0.053}, "O": {"c": 0.062, "perpendicular to c": 0.072}}}, "ground_state": {"method": "r²SCAN+U", "program": "dft", "energy_above_hull_meV_per_atom": 27, "magnetic_order": "antiferromagnetic", "kind_of_order_is_decided_in_this_method": false}, "notes_on_the_results": {"notes": ["The optical frequencies at Γ are without the shift of the longitudinal modes, which takes none above the highest.", "The zone's boundary is listed only where a wave doubles the cell. The softest mode there has 41% of its kinetic energy on Sb, 24% on O, 22% on Ga and 13% on Cr, and moves the atoms mostly perpendicular to c.", "The spectrum has no gap wider than 6 cm⁻¹.", "The forces are those of its calculated antiferromagnetic order at 0 K.", "The remaining notes are on the crystal's structure and ground state.", "The magnetic order is undecided, since the lowest states are too close to rank with confidence.", "The gap depends on the order: in r²SCAN+U and on the same k-points, another state, with a net moment of 2.0 μB per formula unit, has a gap that is 0.29 eV narrower.", "In our tests on oxides of tetravalent or pentavalent Cr, so narrow a gap in r²SCAN with a U was typically a quarter of HSE06's. So it may be several times too narrow, though the only one that we could set against measurement was too wide."]}, "run_times": {"this_property": ["r²SCAN+U single point, 74 runs (spin-polarised): from 52 s (36 atoms, 256 k-points) to 10 min (72 atoms, 128 k-points) on 16 vCPUs, summing to 6.2 h.", "PBEsol+U single point, 2 runs (36 atoms, 32 k-points, spin-polarised): 21 to 26 s each on 4 vCPUs (AMD EPYC).", "PBEsol+U single point, 2 runs (36 atoms, spin-polarised): 19 s (100 k-points) and 20 s (128 k-points) on 16 vCPUs (AMD EPYC).", "PBEsol+U search for the lowest filling of the orbitals (36 atoms, 9 k-points, spin-polarised, light settings): 1.7 min on 4 vCPUs (AMD EPYC).", "PBEsol+U relaxation (36 atoms, 75 k-points, spin-polarised, 6 steps): 25 s on 16 vCPUs (AMD EPYC).", "PBEsol+U single point with band energies, 2 runs (36 atoms, 100 k-points, spin-polarised): 30 s (bands at 18 k-points) and 38 s (bands at 38 k-points) on 16 vCPUs (AMD EPYC).", "PBEsol+U DFPT permittivity and Born charges with their ground state (36 atoms, 75 k-points, further k-points of its own for the field's response, spin-polarised): 93 s on 16 vCPUs (AMD EPYC).", "phonopy, phonon spectrum and thermal properties from given force constants (18 atoms): 3 s on 4 vCPUs (AMD EPYC).", "phonopy, phonon density of states from given force constants (18 atoms): 2 s on 4 vCPUs (AMD EPYC).", "phonopy, phonon dispersion from given force constants (18 atoms): 1 s on 4 vCPUs (AMD EPYC).", "Together these used 100 vCPU-hours."]}}